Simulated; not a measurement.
{"material": "A free film of monoclinic (P2₁/c) Hf0.5Zr0.5O2 with (001) faces, 6 layers of cations thick, in a 2×1 cell, at its crystal's own lattice, bare, doped with 1 × (1 Sr for Hf and 1 O vacancy) in the cell", "series": ["A free film of Hf0.5Zr0.5O2, 6 layers of cations thick, with 4 in each, at its crystal's own lattice, doped with 1 × (1 Sr for Hf and 1 O vacancy) in the cell. What changes is the phase and its face.", "A free film of a compound in the phase monoclinic (P2₁/c) with (001) faces, 6 layers of cations thick, in a 2×1 cell, at its crystal's own lattice, bare, doped with 1 × (1 Sr for the host's cation and 1 O vacancy) in the cell. What changes is the compound.", "A free film of monoclinic (P2₁/c) Hf0.5Zr0.5O2 with (001) faces, 6 layers of cations thick, in a 2×1 cell, at its crystal's own lattice, bare, doped with 1 × (a dopant's neutral group) in the cell. What changes is the dopant."], "method": "Plane-wave PAW DFT in VASP 6.6.1, with static nuclei and a 600 eV cutoff, on a neutral periodic film of Zr12Hf11SrO47 with 14 Å of vacuum and a dipole correction. It was cut from the crystal's r²SCAN+rVV10 structure (indexed on a cell of 5.109, 5.208 and 5.269 Å at 90.0°, 99.2° and 90.0°), with a face of 10.217 × 5.208 Å at 90.0°. Hf and Zr fill alternate planes, which cross the film. Energies are on a 1×2 k-mesh that is shifted off Γ. Levels are on a 1×2 one with Γ, which can miss a band's edge, and so are HSE06's energies, as differences from r²SCAN+rVV10's. One-shot HSE06 is HSE06's energy and levels on r²SCAN+rVV10's orbitals, without self-consistency. There is no vibrational energy, substrate or electrode. The cell has 24 cation sites, 4 in each layer, so the dopants aren't dilute. At each depth the learned potential PET-MAD, with an electrostatic term of ours, searched their sites and surroundings, from the undoped film's r²SCAN+rVV10 structure. The dopants stay in the named layers of cations, or for an anion beside them, and anything that only balances their charge may lie about a layer further. The middle is only 2 layers under a face's, so it isn't the bulk. It is both central layers, which dopants may share, so the sign of the vacuum's step there can depend on which the search took. A dopant may also take a Zr's place, and that Zr then takes a nearby Hf's in its layer. r²SCAN+rVV10 relaxed the lowest few, with every atom free and steps from PET-MAD, and the other functionals' values are single points on the lowest that keeps the phase, or failing that the lowest. For the solution energy the undoped film takes up 1 cation of rock-salt SrO and gives off 1 cation of monoclinic HfO2. By our own mark, a doped film keeps its phase if the bonds of the half of its cations that lie furthest from the dopants are, as vectors, within 0.16 Å of the undoped film's on average.", "known_errors": ["r²SCAN+rVV10's segregation energies, against 4 estimated from annealed surfaces (Y in ZrO2 and Al2O3, Ca in MgO and Mg in Al2O3): 143% off on average (our mark is 50%), and 3 are too large in size; 4 of 4 have the right sign. This missed our marks. Their trends across dopants, and the solution energies, are unchecked.", "The crystals' ionisation energies in HSE06, one-shot or self-consistent, against 9 from photoemission on oxides and GaN: 7% off on average (our mark is 10%), and 3 are too large in size; the changes between them are 71% off (mark 50%), and 24 of 27 go the right way. This missed our marks.", "A search with twice the effort, from another seed, found a lower form, by over 0.05 eV a cell, in 3 of 35 of the dopants' depths that keep their phase. The largest gain was 1.05 eV a cell, or 70% of their mean solution energy.", "In PBEsol, Quantum ESPRESSO's energies for each area differ from VASP's by 1.1% on average, in 82 of our bare films.", "On average over the 306 of our bare Hf0.5Zr0.5O2 films that had both, one-shot HSE06 differs from self-consistent HSE06 by 0.2% in the energy for each area, +0.05 eV (+0.6%) in the ionisation energy and +0.13 eV (+2.4%) in the gap.", "A dopant's own empty level may be further off. One-shot gaps are wider than self-consistent ones by 10% in TiO2, 32% in CeO2, and within 5% of them in our other compounds that had both.", "A doped film often has several nearly tied forms, and which is lowest can change the vacuum's step by 1 eV, or as much as its whole size."], "doubts": ["Some of these results are doubtful; see the notes after them."], "thickness_at_the_crystal's_density_nm": 1.56, "segregation_energy_eV_per_Sr": {"about": "The film's energy with the dopants there, over that with them in its middle.", "in the top layer": {"r²SCAN+rVV10": -2.473, "r²SCAN": -2.413, "PBEsol": -2.406, "LDA": -2.644, "one-shot HSE06": -2.473, "methods_agree_on_the_sign": "yes"}, "in the second layer": {"r²SCAN+rVV10": -0.874, "r²SCAN": -0.973, "PBEsol": -1.05, "LDA": -0.996, "one-shot HSE06": -1.218, "methods_agree_on_the_sign": "yes"}}, "about_the_edges": "Against the vacuum beside each face. The film's own edges are its last filled and first empty levels, wherever in the film they lie.", "the_undoped_film's_own_edges_eV": {"r²SCAN+rVV10": {"top": {"ionisation_energy": 7.33, "electron_affinity": 3.25}, "bottom": {"ionisation_energy": 7.81, "electron_affinity": 3.73}, "gap": 4.08}, "one-shot HSE06": {"top": {"ionisation_energy": 8.1, "electron_affinity": 2.8}, "bottom": {"ionisation_energy": 8.58, "electron_affinity": 3.28}, "gap": 5.3}}, "about_the_sites": "Coordinations are Hoppe's effective ones, with their weighted bond lengths, and charges are Bader's. A vacancy's place is the undoped film's O site that is left over when the others are paired with the doped film's anions. Those often move so that two or more sites share the vacancy, and another of them, a few Å away, could then as well have been given.", "with_the_dopants": {"in the top layer": {"search": "PET-MAD relaxed 584 starts, of which 0 left the phase, and r²SCAN+rVV10 relaxed 1. Of PET-MAD's starts, 12 came from the forms that like dopants or hosts take.", "r²SCAN+rVV10_change_in_the_bonds_far_from_them_A": 0.02, "that_change_in_each_layer_from_the_top_A": [0.71, 0.18, 0.06, 0.03, 0.02, 0.01], "solution_energy_eV_per_Sr": {"r²SCAN+rVV10": -1.361, "r²SCAN": -1.248, "PBEsol": -1.363, "LDA": -1.671, "one-shot HSE06": -1.229, "methods_agree_on_the_sign": "yes"}, "change_from_the_undoped_film_in_the_top's_vacuum_over_the_bottom's_eV": {"PBEsol": -1.26, "LDA": -1.25}, "the_film's_own_edges_eV": {"r²SCAN+rVV10": {"top": {"ionisation_energy": 6.19, "electron_affinity": 2.28}, "bottom": {"ionisation_energy": 7.96, "electron_affinity": 4.06}, "gap": 3.9}, "one-shot HSE06": {"top": {"ionisation_energy": 6.96, "electron_affinity": 2.07}, "bottom": {"ionisation_energy": 8.73, "electron_affinity": 3.84}, "gap": 4.89}}, "r²SCAN+rVV10_sites": [{"what": "Sr", "depth_under_the_top_layer_A": -0.21, "coordination": 4.4, "bond_A": 2.462, "bader_charge_e": 1.64}, {"what": "O vacancy", "depth_under_the_top_layer_A": -1.1, "distances_to_those_before_A": [2.73]}]}, "in the second layer": {"search": "PET-MAD relaxed 624 starts, of which 10 left the phase, and r²SCAN+rVV10 relaxed 8. Of PET-MAD's starts, 24 came from the forms that like dopants or hosts take. The others ended +0.11, +0.22, +0.25, +0.26, +1.06, +1.09 and +1.16 eV from this one.", "r²SCAN+rVV10_change_in_the_bonds_far_from_them_A": 0.03, "that_change_in_each_layer_from_the_top_A": [0.89, 0.55, 0.12, 0.04, 0.02, 0.01], "solution_energy_eV_per_Sr": {"r²SCAN+rVV10": 0.238, "r²SCAN": 0.192, "PBEsol": -0.007, "LDA": -0.022, "one-shot HSE06": 0.027, "methods_agree_on_the_sign": "too close to tell"}, "change_from_the_undoped_film_in_the_top's_vacuum_over_the_bottom's_eV": {"r²SCAN+rVV10": 0.04, "r²SCAN": 0.04, "PBEsol": 0.03, "LDA": 0.04}, "the_film's_own_edges_eV": {"r²SCAN+rVV10": {"top": {"ionisation_energy": 7.68, "electron_affinity": 3.39}, "bottom": {"ionisation_energy": 8.12, "electron_affinity": 3.83}, "gap": 4.29}, "one-shot HSE06": {"top": {"ionisation_energy": 8.43, "electron_affinity": 2.92}, "bottom": {"ionisation_energy": 8.87, "electron_affinity": 3.36}, "gap": 5.51}}, "r²SCAN+rVV10_sites": [{"what": "Sr", "depth_under_the_top_layer_A": 2.31, "coordination": 6.4, "bond_A": 2.472, "bader_charge_e": 1.64}, {"what": "O vacancy", "depth_under_the_top_layer_A": 1.06, "distances_to_those_before_A": [4.02]}]}, "in the middle": {"search": "PET-MAD relaxed 666 starts, of which 174 left the phase, and r²SCAN+rVV10 relaxed 5. Of PET-MAD's starts, 19 came from the forms that like dopants or hosts take. The others ended +0.31, +0.31, +0.41 and +0.44 eV from this one.", "r²SCAN+rVV10_change_in_the_bonds_far_from_them_A": 0.14, "that_change_in_each_layer_from_the_top_A": [0.06, 0.09, 0.26, 0.74, 0.53, 0.28], "solution_energy_eV_per_Sr": {"r²SCAN+rVV10": 1.112, "r²SCAN": 1.165, "PBEsol": 1.044, "LDA": 0.974, "one-shot HSE06": 1.244, "methods_agree_on_the_sign": "yes"}, "change_from_the_undoped_film_in_the_top's_vacuum_over_the_bottom's_eV": {"PBEsol": 0.52, "LDA": 0.53}, "the_film's_own_edges_eV": {"r²SCAN+rVV10": {"top": {"ionisation_energy": 7.35, "electron_affinity": 3.83}, "bottom": {"ionisation_energy": 7.27, "electron_affinity": 3.75}, "gap": 3.52}, "one-shot HSE06": {"top": {"ionisation_energy": 8.12, "electron_affinity": 3.38}, "bottom": {"ionisation_energy": 8.04, "electron_affinity": 3.29}, "gap": 4.75}}, "r²SCAN+rVV10_sites": [{"what": "Sr", "depth_under_the_top_layer_A": 7.95, "coordination": 6.5, "bond_A": 2.456, "bader_charge_e": 1.6}, {"what": "O vacancy", "depth_under_the_top_layer_A": 9.02, "distances_to_those_before_A": [2.48]}]}}, "r²SCAN+rVV10_structure_with_the_dopants_in_the_top_layer": {"cell_A": [[10.217, 0.0, 0.0], [0.0, 5.208, 0.0], [0.0, 0.0, 29.3]], "fractional_positions": {"O": "0.7169 0.6832 0.7619; 0.6116 0.1542 0.7504; 0.9578 0.1972 0.7476; 0.4209 0.5978 0.7188; 0.9231 0.7133 0.7000; 0.2208 0.2462 0.6847; 0.7446 0.2668 0.6778; 0.1911 0.7468 0.6761; 0.6873 0.7753 0.6723; 0.4973 0.2807 0.6608; 0.9951 0.3077 0.6503; 0.4620 0.8137 0.6193; 0.9659 0.8186 0.6123; 0.2774 0.2566 0.5966; 0.7757 0.2688 0.5902; 0.2312 0.7448 0.5863; 0.7303 0.7578 0.5829; 0.5422 0.1991 0.5662; 0.0517 0.1830 0.5644; 0.5070 0.6926 0.5252; 0.0070 0.6841 0.5240; 0.3186 0.2452 0.5058; 0.8188 0.2479 0.5026; 0.2736 0.7575 0.4967; 0.7760 0.7580 0.4932; 0.5862 0.3058 0.4763; 0.0891 0.3101 0.4761; 0.5582 0.7994 0.4327; 0.0527 0.8071 0.4321; 0.3603 0.2523 0.4164; 0.8595 0.2595 0.4147; 0.3174 0.7428 0.4080; 0.8195 0.7548 0.4025; 0.1243 0.2058 0.3879; 0.6233 0.2252 0.3864; 0.1243 0.7375 0.3371; 0.6209 0.7811 0.3342; 0.8926 0.2601 0.3292; 0.3770 0.1826 0.3279; 0.3806 0.6921 0.3231; 0.8766 0.7654 0.3118; 0.1629 0.2882 0.2953; 0.6569 0.3370 0.2932; 0.1069 0.7886 0.2464; 0.3941 0.8475 0.2420; 0.6741 0.8338 0.2403; 0.9041 0.2850 0.2381", "Zr": "0.7925 0.9845 0.7307; 0.0578 0.4424 0.7090; 0.3412 0.5313 0.6469; 0.8372 0.5608 0.6373; 0.3841 0.9582 0.5538; 0.8896 0.9650 0.5499; 0.4274 0.5445 0.4628; 0.9302 0.5408 0.4606; 0.4711 0.9559 0.3730; 0.9757 0.9625 0.3702; 0.0121 0.5164 0.2770; 0.5376 0.6531 0.2729", "Sr": "0.3853 0.0377 0.7291", "Hf": "0.6092 0.4867 0.7182; 0.1304 0.0288 0.6288; 0.6249 0.0576 0.6262; 0.1680 0.4585 0.5387; 0.6681 0.4615 0.5362; 0.2097 0.0418 0.4488; 0.7117 0.0507 0.4468; 0.2568 0.4445 0.3588; 0.7444 0.4805 0.3567; 0.2512 0.9343 0.2843; 0.7885 0.0703 0.2739"}}, "notes_on_the_results": {"doubts": ["With the host's own atoms put back, the film with the dopants in the top layer relaxes in PET-MAD to 0.45 eV over the undoped film, so its values probably include a lasting rearrangement of the host.", "With the host's own atoms put back, the film with the dopants in the second layer relaxes in PET-MAD to 0.72 eV over the undoped film, so its values probably include a lasting rearrangement of the host.", "PET-MAD hasn't shown that the film with the dopants in the middle returns to its phase with the host's own atoms put back, so its values may include a lasting rearrangement of the host."]}, "run_times": ["a crystal's r²SCAN+rVV10 relaxation in VASP, with steps from PET-MAD, 7 runs (12 to 24 atoms): 246 to 776 s each on 16 vCPUs (AMD EPYC, Intel Xeon).", "a search of the faces with the learned potential PET-MAD, 4 runs (36 to 72 atoms): 219 to 600 s each on 16 vCPUs (AMD EPYC, Intel Xeon).", "a film's r²SCAN+rVV10 relaxation in VASP, with steps from PET-MAD, 19 runs (36 to 72 atoms): 626 to 2,458 s each on 16 vCPUs (AMD EPYC, Intel Xeon).", "a search of the dopants' sites with the learned potential PET-MAD, 12 runs (71 atoms): 213 to 510 s each on 32 vCPUs (AMD EPYC).", "a search of the dopants' sites with the learned potential PET-MAD, 13 runs (71 atoms): 23 to 143 s each on 8 vCPUs (AMD EPYC, Intel Xeon).", "a film's single points in VASP, in r²SCAN+rVV10, r²SCAN, PBEsol and the LDA, with Bader's charges by critic2, 4 runs (71 to 72 atoms): 866 to 2,199 s each on 16 vCPUs (AMD EPYC, Intel Xeon).", "a film's one-shot HSE06 single point in VASP, after one in r²SCAN+rVV10, 4 runs (71 to 72 atoms): 511 to 1,727 s each on 16 vCPUs (AMD EPYC, Intel Xeon).", "a crystal's single points in VASP, in r²SCAN+rVV10, r²SCAN, PBEsol and the LDA, with Bader's charges by critic2, 2 runs (2 to 24 atoms): 99 to 379 s each on 8 vCPUs (AMD EPYC).", "a crystal's one-shot HSE06 single point in VASP, after one in r²SCAN+rVV10 (24 atoms): 148 s on 16 vCPUs (AMD EPYC).", "a crystal's r²SCAN+rVV10 relaxation in VASP, with steps from PET-MAD (2 atoms): 77 s on 8 vCPUs (AMD EPYC).", "a crystal's one-shot HSE06 single point in VASP, after one in r²SCAN+rVV10, 2 runs (2 to 12 atoms): 41 to 135 s each on 8 vCPUs (AMD EPYC).", "a crystal's single points in VASP, in r²SCAN+rVV10, r²SCAN, PBEsol and the LDA, with Bader's charges by critic2 (12 atoms): 176 s on 16 vCPUs (AMD EPYC)."]}